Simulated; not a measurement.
{"formula": "Hg4Te3Se", "space_group": "Pmn2_1", "property": "lattice thermal conductivity", "of": {"temperature_K": 300}, "method": {"name": "the phonons' Boltzmann equation with three-phonon, four-phonon and isotope scattering but none by electrons, and wave-like tunnelling between branches, on forces from r²SCAN+rVV10", "program": "The DFT code, phono3py 4.13 and FourPhonon 1.3, with our own scripts for the force constants", "known_error": "In our tests near 300 K, some in PBEsol, crystals that were too anharmonic for this method or had imaginary modes came out at 0.3 to 4 times the measured value."}, "notes": ["Te and Se are ordered here on sites with like surroundings, over which a real sample may mix them at random. The conductivity is the ordered model's. Scattering by disorder is left out, so the disordered alloy's may be several times lower, above all where it mixes unlike masses.", "An element's sites are numbered in the order in which the structure lists them.", "The supercells' electrons are smeared by 0.2 eV, which weakens any anomaly that comes from the Fermi surface.", "Wavevectors q are in the reciprocal axes of the conventional cell.", "The values leave out spin–orbit coupling."], "caution": "Some of these results are doubtful; see the notes after them.", "values": {"conductivity_W_per_m_K": null}, "structure": {"cell": {"a": 9.084, "b": 7.853, "c": 7.461}, "sites": [["Hg", "2a", 0, 0.1489, 0], ["Hg", "2a", 0, 0.8268, 0.4817], ["Hg", "4b", 0.2422, 0.6688, 0.006], ["Te", "2a", 0, 0.1616, 0.6225], ["Te", "4b", 0.2481, 0.3293, 0.1262], ["Se", "2a", 0, 0.8292, 0.1235]], "relaxed_in": "r²SCAN+rVV10", "starting_structure": "a calculated one from the Alexandria database"}, "ground_state": {"method": "r²SCAN+rVV10", "program": "dft", "energy_above_hull_meV_per_atom": 16, "magnetic_order": "none"}, "notes_on_the_results": {"notes": ["The conductivity isn't settled, since at 300 K the calculated widths of its phonons are on average 17.6% of their frequencies, counting none as over 100%, and we trust this perturbation theory only up to 8%. Without four-phonon scattering, whose calculated rates are unsure once they are so high, the mean width would be 4.5%. The fitted force constants give no imaginary phonon.", "The solution itself came to 0.29 W/(m K), as a mean over directions. That and the figures below may be far off, and count as no values. In our tests, crystals that were too anharmonic mostly came out at 0.4 to 0.9 times their measured conductivities, but CuI at 4 times. The force constants were fitted to the forces in 86 randomly displaced supercells, without the long-range forces of Born charges, which need a gap.", "By direction, the solution came to 0.30 W/(m K) along a, 0.28 along b and 0.31 along c.", "In r²SCAN+rVV10 the crystal has no gap, or one of under 0.1 eV. Heat that electrons carry, which is most of a good metal's, is left out, and so is their scattering of phonons. In our test, InAs, InSb and black phosphorus, whose calculated gaps are under 0.1 eV, came within 13% of their measured conductivities. Cu, TiC and θ-TaN came within 15% of the lattice's part in published calculations that have that scattering, but W was 4 times as high. Al was about 2 to 3.5 times as high as published even without it. TiN, HfN, TaC and NbC, which were checked for their high values, were 4 to 9 times as high as published lattice parts.", "The heat capacity is 1.22 MJ/(m³ K). In displacements as large as classical thermal motion's, the cubic forces are 27% of the harmonic ones. The strongest bonds set that figure, which says little of a loosely held atom. Over all the modes, most of which carry little heat, the phonons' widths are on average 17.6% of their frequencies, and would be 4.5% without four-phonon scattering. Four-phonon collisions make 59% of the scattering of those that carry the heat.", "Half of the heat is carried by phonons below 56 cm⁻¹, and nine tenths below 76, in a spectrum that reaches 164 and whose widest gap runs from 89 to 109. Half is carried by free paths of over 3.1 nm, in modes that hold 2.7% of the heat capacity. Half is carried by phonons that are faster than 1.5 km/s, and half by those that live longer than 2.2 ps. These medians follow whichever modes still carry the heat, so more scattering can raise them.", "By frequency, in steps of 10 cm⁻¹ from zero, the shares of the heat are 6, 8, 7, 4, 13, 19, 19 and 20%, with 4% above 80. By branch, counted from the lowest at each wavevector, the first 6 carry 5, 3, 1, 1, 1 and 1%, and the other 42 together 88%.", "These are the 8 modes with the largest shares of the heat on this mesh of 441 wavevectors, each with its number of equivalent wavevectors, its frequency, speed and lifetime, and their joint share: branch 1 at q = (1/7, 0, 1/9), ×4, 8 cm⁻¹, 1.1 km/s, 22 ps, 1.6%; branch 17 at q = (3/7, 1/7, 2/9), ×8, 51 cm⁻¹, 2.2 km/s, 3.5 ps, 1.5%; branch 17 at q = (2/7, 1/7, 1/3), ×8, 49 cm⁻¹, 2.1 km/s, 3.0 ps, 1.2%; branch 17 at q = (3/7, 1/7, 1/9), ×8, 46 cm⁻¹, 2.2 km/s, 2.5 ps, 1.1%; branch 17 at q = (1/7, 1/7, 1/3), ×8, 45 cm⁻¹, 2.2 km/s, 2.3 ps, 1.1%; branch 17 at q = (3/7, 1/7, 1/3), ×8, 56 cm⁻¹, 2.0 km/s, 2.9 ps, 1.0%; branch 2 at q = (1/7, 0, 0), ×2, 6 cm⁻¹, 1.2 km/s, 20 ps, 1.0%; branch 17 at q = (1/7, 3/7, 1/9), ×8, 50 cm⁻¹, 2.1 km/s, 2.5 ps, 1.0%. The modes nearest Γ also stand for the longer waves that the mesh misses, so their shares, and those of the lowest frequencies, depend on the mesh. The four-phonon rates are sampled at random, so the lifetime and share of a mode that is scattered mostly that way can be far off.", "It would be 187% higher without four-phonon scattering, the same with one isotope of each element, and the same by relaxation times, which treat every collision as resisting the flow. The rise without four-phonon scattering is more than those collisions' share suggests, partly since it rests on modes with little other scattering, which are sampled coarsely. Tunnelling between modes gives 41% of it, or 0.12 W/(m K), which is left out of the shares of the heat above. Our own correction for the longest sound waves, which phono3py's mesh samples poorly, gives 2% of the conductivity. In grains of 100 nm, whose walls scatter every phonon, it is 0.29 W/(m K), or 100% as much. That includes 0.12 W/(m K) of tunnelling, which was calculated again with the walls' scattering added to the modes' widths. Of the heat in those grains, tunnelling aside, half is carried below 56 cm⁻¹ and nine tenths below 76, and the lowest three branches carry 9%. With tunnelling, the conductivity within such a grain is 0.29 W/(m K) along a, 0.27 along b and 0.30 along c. Tunnelling isn't calculated again for the mean values without four-phonon scattering and with one isotope of each element, but is held at 0.12 W/(m K).", "By the fitted force constants, the lowest optical mode at Γ is 6 cm⁻¹, moving the atoms mostly along a, with 80% of its kinetic energy on Hg (43% on Hg3 and 20% on Hg1) and 17% on Te (10% on Te2); and the lowest mode of the waves that double the cell, at q = (0, 1/2, 0), is 3 cm⁻¹, with 81% of its kinetic energy on Hg (30% on Hg2 and 29% on Hg1) and 15% on Te. Under 40 cm⁻¹ the fit can be off by tens of cm⁻¹, and can hide a weak instability. A mode can be low because its atoms are heavy, so these shares needn't show which atom is held most loosely.", "At 300 K its phonons are strongly damped. Heat then also shifts their frequencies, which is left out, and can change the value by a third or more.", "Its harmonic spectrum, by frozen waves, leaves it unsettled whether any mode is imaginary. The lowest came out at 3i cm⁻¹ at q = (0, 1/2, 0).", "The remaining notes are on the crystal's structure and ground state.", "The ground state's bands, in r²SCAN+rVV10, touch or overlap only slightly, and that functional can close a real gap."]}, "run_times": {"this_property": ["Drawing of randomly displaced supercells: 1 s on 4 vCPUs (Intel Xeon).", "r²SCAN+rVV10 single point, 90 runs: from 31 s (48 atoms, 12 k-points) to 3.6 min (80 atoms, 18 k-points) on 16 vCPUs, summing to 1.7 h.", "phono3py and FourPhonon, phonon Boltzmann transport with three-phonon scattering and randomly sampled four-phonon processes, after a fit of force constants to given forces (16 atoms, 441 three-phonon q-points): 3.9 min on 16 vCPUs (AMD EPYC).", "Together these used 29 vCPU-hours."]}}